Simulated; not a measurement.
{"title": "H₂O₂ breaking the Sn–Si back bond of (*Si)₂(*SiH)SnH, on Si(100)-(2×1), with one H on each dimer atom", "sort": "cleavage of a back bond", "process": "chemical etching, by neutral molecules or atoms in a vacuum, with no ions, light or solvent", "equation": "(*Si)₂(*SiH)SnH + H₂O₂(g) → (*Si)(*SiH)SnH(OH) + *Si(OH)", "notation": "A star marks an atom that is bound to the rest of the solid, a dot a dangling bond, and (g) one molecule or atom in the gas.", "surface": "Si(100)-(2×1), with one H on each dimer atom. Sn took the place of the reacting Si atom.", "molecules": ["H₂O₂, hydrogen peroxide"], "series": [{"series": "A molecule breaks one of a surface atom's bonds (the proton's relay: none; the surface: Si(100)-(2×1), with one H on each dimer atom; the site: 1; the bond: to *Si (a back bond); the atom's end groups: H; the atom's bonds to the solid: 3; the reacting element: Sn)", "what_changes": "the etchant", "here": "H₂O₂"}, {"series": "A molecule breaks one of a surface atom's bonds (the etchant: H₂O₂; the proton's relay: none; the surface: Si(100)-(2×1), with one H on each dimer atom; the site: 1; the atom's end groups: H; the atom's bonds to the solid: 3; the reacting element: Sn; the kind of bond: one to the solid)", "what_changes": "the bond", "here": "to *Si (a back bond)"}, {"series": "A molecule breaks one of a surface atom's bonds (the etchant: H₂O₂; the proton's relay: none; the surface: Si(100)-(2×1), with one H on each dimer atom; the site: 1; the bond: to *Si (a back bond); the atom's end groups: H; the atom's bonds to the solid: 3)", "what_changes": "the reacting element", "here": "Sn"}], "method": {"slab": "The slab was cut from the bulk crystal, with 7 atomic layers and an H-capped back. The lowest 2 layers and their H are held. For this record DFT relaxed all but the 32 held atoms of the slab's 80 (SnSi₅₅H₂₄), in a periodic cell of 10.87 by 10.87 Å at 90° (1.18 nm²) that is 25 Å high. The cell's sides and the held atoms' places were set beforehand, with our DFT code, another plane-wave PAW code.", "dft": "Plane-wave PAW DFT in VASP 6.6.1, with a cutoff of 500 eV, a 2×2 mesh of k-points shifted from Γ by 0.5 and 0.5 of a step, Gaussian smearing of 0.01 eV and a dipole correction. Each gas is one molecule in a box, at the same cutoff. The PAW datasets are VASP's H_GW, O_GW_new, Si and Sn_d, whose projectors are applied in real space on slabs. Structures were converged on r²SCAN+rVV10's own forces, to 0.03 eV/Å unless a doubt says otherwise, by our optimiser, in which a learned potential only chooses the next point. Each energy is then a single point from a fresh start, with its total moment held at a whole number. Where a closed shell on a slab had orbitals that polarise easily, or a narrow gap, a start with opposed moments was tried too, and a triplet if that won, if the gap was narrow or, in r²SCAN+rVV10, if one atom had filled and empty levels close together. A molecule with a small gap was tried at other total moments. Other methods began from r²SCAN+rVV10's moments, and on a slab kept an open shell's total. The lowest state is given, and that search can miss a lower one. The values in HSE06-D3(BJ), rev-vdW-DF2 and RPBE are such single points on r²SCAN+rVV10's structures, and not those methods' own minima or saddles. RPBE has no dispersion term, so can put a state that dispersion binds, as it does a large adsorbed molecule, far too high. Short launches in RPBE start each run, seed its spins, and print the charges of r²SCAN+rVV10's orbitals, which they then hold still. Their energies and forces, of which VASP can warn, aren't used. HSE06's exact exchange is on VASP's coarser grid (PRECFOCK = Fast), which by an estimate puts about 1% of such cases off by 0.02 to 0.05 eV, or over 10% of a small value.", "search": "Paths were searched with the potential PET-MAD (PET-MAD-S 1.6, learned from r²SCAN without spin), with D3(BJ) added. From 2 choices of reacting atoms it relaxed 112 poses with the bonds half made, tried to climb from 16 of them to saddles, and drove the bonds from 10 other starts, and found 5 paths, repeats included. 3 of the lowest paths were then tried in DFT. The record gives one that runs downhill from the gas if there is one, and otherwise the lowest, preferring those without side reactions. Each saddle has a negative curvature in DFT, and was followed down on both sides. A lower path, or another reaction altogether, may exist. Any barrier between the gas and the path's start wasn't searched for in DFT. Beside those counts, a second search from 40 new starts, with another learned potential, offered DFT no further path. Paths that begin after some other reaction were refused. That was so for 1 of the first search's tries, so another reaction may come first. The lowest product was also sought by a second search, from new starts. Products with no other broken bond were also sought from every side of the bond. A further try sought open lines along which to lead the etchant to the bond, but none looked promising in PET-MAD, so DFT followed none.", "zero_point_terms": "They are harmonic, from the vibrations of 14 atoms at and around the reacting bonds, with all the others held. DFT's are from central differences of 0.03 Å, which soften the turning of an X–H, so that a free H₂'s or HF's reads up to about 200i cm⁻¹. "}, "known_errors": ["Where 17 saddles from the same search were set against experiments, mostly for small molecules on silicon and metals, r²SCAN+rVV10's energy from the gas was off by 0.38 eV on average (70% of their mean size), and too low in 16. Against seven measured activation energies of eliminations from silanes, halodisilanes and germanes in the gas, r²SCAN+rVV10 with zero-point terms was off by 0.18 eV on average (8%), and missed our mark on the changes between like reactions (0.28 eV off, or about 100% of their mean size). On those molecules ωB97M-V (7%) and CCSD(T) (5%) met our marks. The highest step of one atom's removal didn't predict the measured activation energies of eight whole etches of Si and SiO₂, and missed our mark. Three of those, all by halogens or their atoms, had a stage for which no path to a stable product was found, and the other five were off by 0.8 eV on average (about 80%). These checks, and any counts of repeated searches, are from calculations in our DFT code, another code. The quickest 26 of 28 steps that were searched afresh in both codes had the same sort of outcome, though in one a search found only a part of the path. Their r²SCAN+rVV10 barriers and other energies differed by a mean 0.018 eV (under 2%), and by at most 0.05 eV but for two reaction energies (0.13 and 0.28 eV), whose searches probably found different products. The other 2 weren't compared.", "In a random 44 steps with a whole barrier, a harder search from another seed moved that by a mean 0.04 eV (3%), and lowered no highest saddle by over 0.05 eV, but in two it found only a barrier 0.3 or 0.5 eV (5 or 48%) higher. Of eight with a partial or stray path, it lowered one by 1.05 eV (75% of those barriers' mean). Of 11 with no barrier, it gave a saddle in one. ", "Energies are electronic ones, extrapolated to no smearing, with no zero-point, thermal or entropy terms and no spin–orbit coupling. They hold for this slab and coverage, and the slab's size wasn't varied for this case."], "doubts": ["In this step both of the molecule's halves form new bonds. A step in which one atom is taken and the rest escapes as a radical wasn't searched, and may be easier.", "This is the flat monohydride, whereas a wafer that was last cleaned in HF is rougher and richer in H.", "Some of these results are doubtful; see the notes after them."], "reacting_bonds": {"mechanism_searched": "The reacting Sn atom gains OH, and the Si atom from which it parts gains OH.", "site_and_mechanism": "directly", "bonds_to_form": ["Sn49–O81", "Si41–O82"], "bonds_to_break": ["O81–O82", "Sn49–Si41"]}, "outcome": "Two saddles were found on the path. The etchant first binds elsewhere (Si48–O81), and is still bound there at the path's end, where Si48–Sn49 has parted too.", "values": [{"quantity": "barrier, on a path where the etchant first binds elsewhere"}, {"quantity": "saddle's energy from the gas, on a path where the etchant first binds elsewhere"}, {"quantity": "reverse barrier, on a path where the etchant first binds elsewhere"}, {"quantity": "largest rise, on a path where the etchant first binds elsewhere"}, {"quantity": "adsorption energy", "definition": "The energy of the adsorbed complex less that of the reactants apart. It's negative where the gas binds, before it reacts. Only places near the reacting sites were searched.", "eV": {"r²SCAN+rVV10": -0.33, "HSE06-D3(BJ)": -0.28, "rev-vdW-DF2": -0.29, "RPBE": 0.12}, "agreement": "The slab's 3 methods with dispersion agree on the sign, and span 0.05 eV, or 15% of r²SCAN+rVV10's value. RPBE, without dispersion, has the opposite sign to r²SCAN+rVV10.", "zero_point_term_to_add_eV": {"r²SCAN+rVV10": 0.04}}, {"quantity": "reaction energy"}], "notes": ["A separate search over sites and conformers found no product of this equation alone that lies more than 0.05 eV below this path's."], "states": {"about": "All of these are r²SCAN+rVV10's, unless a key names another method. An atom's number is its place in the cell, and a bonded neighbour is any atom within about 1.3 times the sum of the covalent radii, which at a saddle can be a mere contact. Energies count from the surface before the step, with any arriving gas far away. An imaginary wavenumber is from DFT's curvature along a direction that the optimiser's model gave, so its size is roughly a lower limit. Stiff vibrations are the harmonic ones above 1300 cm⁻¹, of the atoms around the reacting bonds alone. An atom's moment is that within its Voronoi cell. A slab's gap and edges are those of the whole thin slab at its k-points, surface states and underside included, so they aren't the material's own. Those points omit Γ, so they can overstate even the slab's gap, and serve only to compare states. Where a molecule has no bound empty level, its LUMO is a state of its box. The dipole is the whole cell's, and is positive where its positive end is on top. Bader's charges are left out where their basins were doubtful, and on a slab with covalent bonds between like atoms, where their signs can mislead. Hirshfeld's are on another scale, and are usually several times smaller. ", "in_order": [{"state": "the surface before the step", "is": "a minimum", "lengths_Å": {"Sn49–Si41": 2.57}, "stiff_vibrations_per_cm": [1865, 2154, 2159], "bonded_neighbours_Å": {"Si41": "Si50 2.34, Si37 2.35, Si34 2.37, Sn49 2.57", "Sn49": "H73 1.72, Si48 2.57, Si41 2.57, Si52 2.63"}, "hirshfeld_charges_e": {"Si41": -0.03, "Sn49": 0.17}, "gap_eV": {"r²SCAN+rVV10": 1.66, "HSE06-D3(BJ)": 2.08}, "band_edges_from_the_vacuum_eV": {"r²SCAN+rVV10": {"highest_filled": -5.16, "lowest_empty": -3.5}, "HSE06-D3(BJ)": {"highest_filled": -5.39, "lowest_empty": -3.31}}, "dipole_e_Å": 0.05}, {"state": "the arriving gas", "is": "a molecule of H₂O₂", "lengths_Å": {"O81–O82": 1.45}, "stiff_vibrations_per_cm": [1326, 1430, 3721, 3733], "bonded_neighbours_Å": {"O81": "H83 0.97, O82 1.45", "O82": "H84 0.97, O81 1.45"}, "hirshfeld_charges_e": {"O81": -0.16, "O82": -0.16}, "homo_lumo_gap_eV": {"r²SCAN+rVV10": 5.91, "HSE06-D3(BJ)": 7.35}}, {"state": "the adsorbed complex", "is": "a minimum off the path, the lowest that was found with the gas whole, which may lie at another site", "energy_eV": -0.33, "lengths_Å": {"O81–O82": 1.45, "H83–H73": 1.79, "H84–H78": 1.95}, "stiff_vibrations_per_cm": [1356, 1420, 1798, 2153, 2161, 3559, 3635], "bonded_neighbours_Å": {"H73": "Sn49 1.73", "H78": "Si54 1.50", "O81": "H83 0.98, O82 1.45", "O82": "H84 0.97, O81 1.45", "H83": "O81 0.98", "H84": "O82 0.97"}, "hirshfeld_charges_e": {"H73": -0.08, "H78": -0.07, "O81": -0.15, "O82": -0.13, "H83": 0.12, "H84": 0.12}, "gap_eV": {"r²SCAN+rVV10": 1.66, "HSE06-D3(BJ)": 2.08}, "dipole_e_Å": -0.02}, {"state": "the path's start", "is": "a minimum", "energy_eV": -0.14, "lengths_Å": {"Sn49–O81": 2.83, "Si41–O82": 3.54, "O81–O82": 1.45, "Sn49–Si41": 2.57}}, {"state": "saddle 1", "is": "a saddle", "energy_eV": 0.6, "lengths_Å": {"Sn49–O81": 2.24, "Si41–O82": 3.31, "O81–O82": 1.88, "Sn49–Si41": 2.57}, "angles_deg": {"O82–O81–Sn49": 101, "Si41–Sn49–O81": 84, "O81–O82–Si41": 71, "Sn49–Si41–O82": 64}, "imaginary_wavenumber_per_cm": 313, "stiff_vibrations_per_cm": [1833, 2154, 2169, 3652, 3676], "bonded_neighbours_Å": {"Si41": "Si50 2.33, Si37 2.34, Si34 2.37, Sn49 2.57", "Sn49": "H73 1.73, O81 2.24, Si41 2.57, Si52 2.66, Si48 2.73", "O81": "H83 0.97, Sn49 2.24", "O82": "H84 0.97"}, "hirshfeld_charges_e": {"Si41": -0.01, "Sn49": 0.25, "O81": -0.19, "O82": -0.22}, "moments_muB": {"cell": 0.0, "O82": 0.48, "Si48": -0.17}, "gap_eV": {"r²SCAN+rVV10": 0.39, "HSE06-D3(BJ)": 0.73}, "dipole_e_Å": 0.03}, {"state": "intermediate 1", "is": "a minimum", "energy_eV": -2.96, "lengths_Å": {"Sn49–O81": 2.16, "Si41–O82": 3.04, "O81–O82": 3.67, "Sn49–Si41": 2.53}, "stiff_vibrations_per_cm": [1863, 2144, 2157, 3690, 3773], "bonded_neighbours_Å": {"Si41": "Si37 2.32, Si50 2.34, Si34 2.37, Sn49 2.53", "Sn49": "H73 1.72, O81 2.16, Si41 2.53, Si52 2.61", "O81": "H83 0.97, Si48 1.77, Sn49 2.16", "O82": "H84 0.96, Si46 1.74"}, "hirshfeld_charges_e": {"Si41": -0.01, "Sn49": 0.35, "O81": -0.22, "O82": -0.3}, "gap_eV": {"r²SCAN+rVV10": 1.23, "HSE06-D3(BJ)": 1.62}, "dipole_e_Å": 0.35, "other_bonds_since_the_reactants": "Si46–O82 and Si48–O81 formed, and Si48–Sn49 parted"}, {"state": "saddle 2", "is": "a saddle", "energy_eV": -2.47, "lengths_Å": {"Sn49–O81": 2.17, "Si41–O82": 2.1, "O81–O82": 3.61, "Sn49–Si41": 2.55}, "angles_deg": {"O82–O81–Sn49": 64, "Si41–Sn49–O81": 94, "O81–O82–Si41": 69, "Sn49–Si41–O82": 90}, "imaginary_wavenumber_per_cm": 263, "stiff_vibrations_per_cm": [1816, 2113, 2152, 3679, 3701], "bonded_neighbours_Å": {"Si41": "O82 2.10, Si50 2.33, Si34 2.36, Si37 2.50, Sn49 2.55", "Sn49": "H73 1.73, O81 2.17, Si41 2.55, Si52 2.60", "O81": "H83 0.97, Si48 1.77, Sn49 2.17", "O82": "H84 0.97, Si46 2.09, Si41 2.10"}, "hirshfeld_charges_e": {"Si41": 0.03, "Sn49": 0.33, "O81": -0.22, "O82": -0.28}, "gap_eV": {"r²SCAN+rVV10": 1.17, "HSE06-D3(BJ)": 1.57}, "dipole_e_Å": 0.34, "other_bonds_since_the_reactants": "Si46–O82 and Si48–O81 formed, and Si48–Sn49 parted"}, {"state": "the path's end", "is": "a minimum", "energy_eV": -3.86, "lengths_Å": {"Sn49–O81": 2.31, "Si41–O82": 1.71, "O81–O82": 2.45, "Sn49–Si41": 4.31}, "stiff_vibrations_per_cm": [1356, 1723, 2109, 2131, 2817, 3614], "bonded_neighbours_Å": {"Si41": "O82 1.71, Si50 2.33, Si34 2.35, Si37 2.40", "Sn49": "H73 1.77, O81 2.31, Si52 2.67", "O81": "H83 1.01, Si48 1.69, Sn49 2.31", "O82": "H84 0.97, Si41 1.71"}, "hirshfeld_charges_e": {"Si41": 0.16, "Sn49": 0.18, "O81": -0.25, "O82": -0.22}, "gap_eV": {"r²SCAN+rVV10": 1.76, "HSE06-D3(BJ)": 2.19}, "dipole_e_Å": 0.02, "other_bonds_since_the_reactants": "Si48–O81 formed, and Si48–Sn49 parted"}]}, "structures": {"about": "Positions in Å of the reacting groups and the atoms that hold them, with the vacuum along +z. The minima and saddles are r²SCAN+rVV10's. The slab is periodic in its plane, so two bonded atoms may be printed a cell apart.", "the path's start": "Si34 2.71 8.16 12.51; Si37 5.42 5.44 12.26; Si41 4.19 6.78 13.76; Si46 1.25 9.60 13.72; Si48 1.38 3.96 13.74; Sn49 3.29 4.86 15.23; Si50 5.98 7.69 14.94; Si52 5.13 3.03 14.96; H73 3.02 5.05 16.91; O81 1.44 6.90 15.89; O82 2.31 7.84 16.56; H83 0.96 6.52 16.64; H84 1.85 8.68 16.39", "saddle 1": "Si34 2.71 8.15 12.51; Si37 5.45 5.43 12.24; Si41 4.23 6.78 13.71; Si46 1.27 9.56 13.77; Si48 1.35 3.99 13.77; Sn49 3.39 4.96 15.31; Si50 5.99 7.69 14.93; Si52 5.12 2.98 14.96; H73 3.41 5.17 17.02; O81 1.54 6.23 15.40; O82 2.24 7.81 16.14; H83 1.04 5.96 16.19; H84 1.43 8.15 16.54", "saddle 2": "Si34 2.69 8.15 12.34; Si37 5.37 5.52 12.37; Si41 4.06 7.00 13.89; Si46 1.48 9.38 13.95; Si48 1.18 3.88 13.66; Sn49 3.85 5.09 15.56; Si50 6.03 7.68 14.94; Si52 5.24 2.96 15.01; H73 3.52 5.45 17.22; O81 1.76 4.71 15.11; O82 2.78 8.18 15.07; H83 1.23 4.44 15.87; H84 2.93 8.36 16.01", "the path's end": "Si34 2.73 8.25 12.36; Si37 5.32 5.40 12.39; Si41 4.21 7.06 13.73; Si46 1.29 9.59 13.66; Si48 1.33 3.85 13.77; Sn49 3.62 4.07 16.77; Si50 6.10 7.74 14.91; Si52 5.30 2.79 15.13; H73 2.77 2.54 17.00; O81 2.19 4.58 15.04; O82 3.12 6.84 15.03; H83 2.41 5.56 14.95; H84 3.54 6.76 15.91"}, "notes_on_the_results": {"doubts": ["Another proposed path, which might be lower, came to nothing in DFT. The etchant had already reacted where the path began.", "The single point of saddle 1, whose energy is the one used, lies 0.10 eV below the run that made its structure, so the two are probably in different electronic states."]}, "run_times": ["r²SCAN+rVV10 relaxation in VASP, with the learned potential PET-MAD choosing the steps (80 atoms): 569 s on 16 vCPUs (AMD EPYC).", "r²SCAN+rVV10 single point in VASP, after a rough start in RPBE, 17 runs (80 to 84 atoms): 153 to 1,432 s each on 32 vCPUs (AMD EPYC, Intel Xeon).", "search for the step's paths with the learned potential PET-MAD and D3(BJ) (84 atoms): 3,008 s on 16 vCPUs (AMD EPYC).", "starts for a second search with the learned potential PET-MAD and D3(BJ) (84 atoms): 205 s on 8 vCPUs (AMD EPYC).", "searches for saddles and their ends with a learned potential, and not DFT (84 atoms): 225 s on one shared H100.", "r²SCAN+rVV10 relaxation in VASP, with the learned potential PET-MAD choosing the steps, 11 runs (80 to 84 atoms): 222 to 582 s each on 32 vCPUs (AMD EPYC, Intel Xeon).", "r²SCAN+rVV10 relaxation of a molecule in VASP, with the learned potential PET-MAD choosing the steps (4 atoms): 272 s on 8 vCPUs (AMD EPYC).", "r²SCAN+rVV10 single point of a molecule in VASP, after a rough start in RPBE (4 atoms): 99 s on 8 vCPUs (AMD EPYC).", "r²SCAN+rVV10 search for saddles and their ends in VASP, with the learned potential PET-MAD choosing the steps, 2 runs (84 atoms): 27,269 to 87,058 s each on 32 vCPUs (AMD EPYC, Intel Xeon).", "search for the lowest product with the learned potential PET-MAD and D3(BJ) (84 atoms): 309 s on 16 vCPUs (AMD EPYC).", "first guesses at the step's saddles with the learned potential PET-MAD and D3(BJ) (84 atoms): 331 s on 16 vCPUs (AMD EPYC).", "relaxations with a learned potential, and not DFT (84 atoms): 15 s on one shared H100.", "checks of the proposed structures with the learned potential PET-MAD and D3(BJ) (84 atoms): 24 s on 8 vCPUs (AMD EPYC).", "rev-vdW-DF2 single point of a molecule in VASP, after a rough start in RPBE (4 atoms): 37 s on 8 vCPUs (AMD EPYC).", "RPBE single point of a molecule in VASP, after a rough start in RPBE (4 atoms): 22 s on 8 vCPUs (AMD EPYC).", "HSE06-D3(BJ) single point of a molecule in VASP, after a rough start in RPBE (4 atoms): 30 s on 8 vCPUs (AMD EPYC).", "rev-vdW-DF2 single point in VASP, after a rough start in RPBE, 5 runs (80 to 84 atoms): 156 to 291 s each on 16 vCPUs (AMD EPYC, Intel Xeon).", "RPBE single point in VASP, after a rough start in RPBE, 5 runs (80 to 84 atoms): 117 to 185 s each on 16 vCPUs (AMD EPYC, Intel Xeon).", "HSE06-D3(BJ) single point in VASP, after a rough start in RPBE, 6 runs (80 to 84 atoms): 621 to 2,583 s each on 32 vCPUs (AMD EPYC, Intel Xeon).", "rev-vdW-DF2 single point in VASP, after a rough start in RPBE (84 atoms): 386 s on 32 vCPUs (AMD EPYC).", "RPBE single point in VASP, after a rough start in RPBE (84 atoms): 232 s on 32 vCPUs (Intel Xeon).", "r²SCAN+rVV10 force constants by finite differences in VASP, 6 runs (80 to 84 atoms): 4,364 to 8,177 s each on 32 vCPUs (AMD EPYC, Intel Xeon).", "r²SCAN+rVV10 force constants by finite differences in VASP (4 atoms): 442 s on 8 vCPUs (AMD EPYC).", "search for open lines to the bond with the learned potential PET-MAD and D3(BJ) (84 atoms): 606 s on 16 vCPUs (AMD EPYC).", "search for an intact product with the learned potential PET-MAD and D3(BJ) (84 atoms): 551 s on 16 vCPUs (AMD EPYC)."]}